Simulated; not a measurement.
{"formula": "Sr5In4Ga", "space_group": "P4/mmm", "property": "optical response and colour of a metal", "method": {"name": "r²SCAN", "program": "dft", "known_error": "In our tests on 21 metals, its reflectance near 633 nm missed the measured one by 4 percentage points in the median, but by 19 to 28 in copper, TiN and AuAl₂, and in an earlier test by 38 in VN."}, "notes": ["The spectrum is that of independent particles, without local fields or spin–orbit coupling. The free electrons' damping isn't calculated, but taken as 0.1 eV. The transitions between bands are smeared by 0.1 eV, and their lifetimes, which would smooth peaks and dips, are left out.", "A reflectance is a flat surface's at normal incidence, and the colour is that of its mirror reflection in daylight. They and ε are means over polarisations. The film is free-standing and has that mean ε, and the sunlight is AM1.5G. The sphere is far smaller than the wavelength, and a value for a range is a mean over photon energy. The dip is the lowest clear local minimum from 390 to 750 nm, and its place is only rough.", "The lowest plasmon is taken as the first energy at which ε₁ rises through zero with an ε₂ under 2, or under 5 if that zero is sharp. The strongest peak of energy loss can lie far higher. Over 8 eV ε₁ often grazes zero, so the plasmon can be many eV wide, and another zero could have counted. Its energy hasn't been tested against measurement."], "structure": {"cell": {"a": 4.01, "c": 20.227}, "sites": [["Sr", "1a", 0, 0, 0], ["Sr", "2g", 0, 0, 0.2038], ["Sr", "2g", 0, 0, 0.4075], ["In", "2h", 0.5, 0.5, 0.1018], ["In", "2h", 0.5, 0.5, 0.3054], ["Ga", "1d", 0.5, 0.5, 0.5]], "relaxed_in": "r²SCAN", "starting_structure": "a calculated one from the Alexandria database"}, "values": {"unscreened_plasma_energy_of_free_electrons_eV": 5.43, "least_unscreened_plasma_energy_over_polarisations_eV": 5.32, "polarisation_of_plasmon_and_onset": "none, as they are those of the mean ε", "lowest_plasmon_eV": 10.15, "interband_onset_eV": null, "reflectance_percent": {"450 nm": 62, "550 nm": 51, "633 nm": 67, "650 nm": 68}, "permittivity_at_633_nm": {"ε1": -9.1, "ε2": 9.3}, "dip_in_reflectance": {"wavelength_nm": 550, "reflectance_percent": 51}, "interband_ε2": {"0.5 eV": 22, "0.75 eV": 15, "1 eV": 13, "1.25 eV": 19, "1.5 eV": 17, "2 eV": 8.3, "3 eV": 5.0, "5 eV": 4.5}, "plasmonic_quality_−ε1/ε2_at_633_nm": 0.98, "colour_CIELAB": {"L*": 80, "a*": 9, "b*": -5, "C*": 10}, "sunlight_absorbed_by_an_opaque_piece_percent": 33, "daylight_through_a_10_nm_film_percent": 39, "width_of_hyperbolic_range_eV": 0.0, "absorption_of_a_small_sphere_in_water_um2_per_um3": {"400 to 700 nm": 29, "700 to 1350 nm": 6.5}, "mean_interband_ε2_from_800_to_2500_nm": 16}, "ground_state": {"method": "r²SCAN", "program": "dft", "energy_above_hull_meV_per_atom": 45, "magnetic_order": "none"}, "notes_on_the_results": {"notes": ["The free electrons' plasma energy is 5.43 eV (5.5 across c and 5.3 along c). With the transitions between bands, the lowest plasmon lies at 10.15 eV, where the mean ε₁ rises through zero and ε₂, with the free electrons' part, is 0.33.", "Up to 8 eV, the mean ε₂ of the transitions between bands has local peaks of 19 at 1.3 eV, 11 at 2.4 eV and 5.1 at 5.2 eV. It is already over 1 at 0.3 eV, the lowest energy that is looked at, so no onset is given. A clear window, in which it stays under 1 just above the plasmon, is looked for only where the plasmon lies under 5 eV.", "Between 0.5 and 5 eV, a small sphere of it in water absorbs with its most prominent peak at 3.76 eV, where its cross-section for each volume is 100 μm² per μm³ and ε is −2.3 + 3.6i. The sphere's plasmon needs ε₁ near −3.5 and a small ε₂."]}, "run_times": {"this_property": ["r²SCAN single point with independent-particle optics (10 atoms, 256 k-points, 128-point k-mesh for the optics, 174 bands, k·p interpolation between the k-points): 2.2 min on 4 vCPUs (AMD EPYC)."]}}